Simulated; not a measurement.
{"formula": "Rb4K3AgF8", "space_group": "R-3m", "property": "band gap", "method": {"name": "HSE06, without phonons or spin–orbit coupling, but for the values that name the coupling", "program": "dft"}, "notes": ["Whether the gap is direct is left open, since the calculated cell is nearly 4 copies of a smaller one, whose bands it folds together."], "structure": {"cell": {"a": 7.654, "c": 18.755}, "sites": [["Rb", "3a", 0, 0, 0], ["Rb", "9e", 0.5, 0, 0], ["K", "9d", 0.5, 0, 0.5], ["Ag", "3b", 0, 0, 0.5], ["F", "6c", 0, 0, 0.2447], ["F", "18h", 0.1629, 0.8371, 0.5763]], "relaxed_in": "r²SCAN", "starting_structure": "a calculated one from the Alexandria database"}, "values": {"band_gap_eV": 5.32, "gap_type": null, "least_direct_gap_eV": null, "band_gap_with_spin_orbit_eV": 5.25}, "ground_state": {"method": "r²SCAN", "program": "dft", "energy_above_hull_meV_per_atom": 27, "band_gap_eV": 3.85, "magnetic_order": "none"}, "notes_on_the_results": {"notes": ["The gap with spin–orbit coupling is HSE06's, less the 0.07 eV that the coupling takes from the gap in r²SCAN on this structure.", "The remaining notes are on the crystal's structure and ground state.", "The crystal's relaxation began in space group C2/m with 16 atoms in the primitive cell, and ended within 0.03 Å of the higher symmetry of space group R-3m."], "on_the_method": {"known_error": "In our tests on ten ionic halides to which it gave 4 to 6 eV, HSE06 was 1.1 to 2.6 eV narrower than the measured band gap."}}, "run_times": {"this_property": ["HSE06 single point with band energies (16 atoms, 16 k-points, bands at 4 k-points): 26 s on 16 vCPUs (Intel Xeon).", "r²SCAN+SOC single point with band energies (16 atoms, 3×3×3 k-mesh, with a search for the band edges over many further k-points): 26 s on 16 vCPUs (Intel Xeon).", "Together these used 14 vCPU-minutes.", "Of these, the runs added for a study of the band edges with spin–orbit coupling (methods run: r²SCAN+SOC) used 6.9 vCPU-minutes.", "A calculation may also rest on runs that weren't added for it."]}}